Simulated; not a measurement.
{"formula": "Ti2Pd2Zn", "space_group": "P4/mbm", "property": "optical response and colour of a metal", "method": {"name": "r²SCAN", "program": "dft", "known_error": "In our tests on 21 metals, its reflectance near 633 nm missed the measured one by 4 percentage points in the median, but by 19 to 28 in copper, TiN and AuAl₂, and in an earlier test by 38 in VN."}, "notes": ["The spectrum is that of independent particles, without local fields or spin–orbit coupling. The free electrons' damping isn't calculated, but taken as 0.1 eV. The transitions between bands are smeared by 0.1 eV, and their lifetimes, which would smooth peaks and dips, are left out.", "A reflectance is a flat surface's at normal incidence, and the colour is that of its mirror reflection in daylight. They and ε are means over polarisations. The film is free-standing and has that mean ε, and the sunlight is AM1.5G. The sphere is far smaller than the wavelength, and a value for a range is a mean over photon energy.", "The lowest plasmon is taken as the first energy at which ε₁ rises through zero with an ε₂ under 2, or under 5 if that zero is sharp. The strongest peak of energy loss can lie far higher. Over 8 eV ε₁ often grazes zero, so the plasmon can be many eV wide, and another zero could have counted. Its energy hasn't been tested against measurement."], "values": {"unscreened_plasma_energy_of_free_electrons_eV": 3.42, "least_unscreened_plasma_energy_over_polarisations_eV": 2.62, "polarisation_of_plasmon_and_onset": "along c", "lowest_plasmon_eV": 11.74, "interband_onset_eV": null, "reflectance_percent": {"450 nm": 55, "550 nm": 62, "633 nm": 61, "650 nm": 61}, "permittivity_at_633_nm": {"ε1": -3.8, "ε2": 27}, "interband_ε2": {"0.5 eV": 84, "0.75 eV": 55, "1 eV": 40, "1.25 eV": 33, "1.5 eV": 33, "2 eV": 26, "3 eV": 8.8, "5 eV": 13}, "plasmonic_quality_−ε1/ε2_at_633_nm": 0.14, "colour_CIELAB": {"L*": 83, "a*": -3, "b*": 7, "C*": 7}, "sunlight_absorbed_by_an_opaque_piece_percent": 39, "daylight_through_a_10_nm_film_percent": 19, "width_of_hyperbolic_range_eV": 0.0, "absorption_of_a_small_sphere_in_water_um2_per_um3": {"400 to 700 nm": 17, "700 to 1350 nm": 4.0}, "mean_interband_ε2_from_800_to_2500_nm": 46}, "structure": {"cell": {"a": 7.219, "c": 3.063}, "sites": [["Ti", "4g", 0.1701, 0.6701, 0], ["Pd", "4h", 0.3683, 0.8683, 0.5], ["Zn", "2b", 0, 0, 0.5]], "relaxed_in": "r²SCAN", "starting_structure": "a calculated one from the Alexandria database"}, "ground_state": {"method": "r²SCAN", "program": "dft", "energy_above_hull_meV_per_atom": 112, "magnetic_order": "none"}, "notes_on_the_results": {"notes": ["The free electrons' plasma energy is 3.42 eV (2.6 across c and 4.6 along c). The plasmon is given for light polarised along c, where the crystal conducts best. That polarisation's ε₁ first rises through zero at 1.97 eV, but with an ε₂ of 26 that is too damped to count as a plasmon. The lowest zero that is sharp, or has little loss, is the plasmon at 11.74 eV.", "Up to 8 eV, the mean ε₂ of the transitions between bands has local peaks of 84 at 0.4 eV and 14 at 4.7 eV. For light polarised along c, the ε₂ of the transitions between bands is already over 1 at 0.3 eV, the lowest energy that is looked at, so no onset is given. A clear window, in which it stays under 1 just above the plasmon, is looked for only where the plasmon lies under 5 eV.", "At 633 nm, depending on the polarisation, it reflects 62% across c and 58% along c, a contrast of 4 points.", "Between 0.5 and 5 eV, a small sphere of it in water absorbs with its most prominent peak at 2.93 eV, where its cross-section for each volume is 32 μm² per μm³ and ε is −0.87 + 7.6i for the polarisation that absorbs most. By 5 eV that cross-section has risen further, to 43. The sphere's plasmon needs ε₁ near −3.5 and a small ε₂.", "From 2.98 eV to 4.67 eV, ε₁ is negative for one polarisation and positive for another, and that is the widest of several such stretches. But to count as hyperbolic it has to be larger in size than ε₂ in both, and no such range is 0.05 eV wide. Within that stretch it comes nearest at 3.83 eV, where ε is 4.9 + 13i across c and −5.5 + 15i along c."]}, "run_times": {"this_property": ["r²SCAN single point with independent-particle optics (10 atoms, 400 k-points, 200-point k-mesh for the optics, 164 bands, k·p interpolation between the k-points): 2.8 min on 4 vCPUs (Intel Xeon)."]}}